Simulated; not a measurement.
{"formula": "AgHg2InSe4", "space_group": "Cm", "property": "point defect", "of": {"defect": "Se vacancy", "site": ["Se", "2a", 0.8151, 0, 0.8065]}, "method": {"name": "HSE06 supercell at one k-point, with the atoms held where r²SCAN+rVV10 left them after a search in PBEsol, and corrected for its size", "program": "VASP 6.6.1, with our DFT code for the band gap and the permittivities, and pydefect 0.10.1 for the correction", "known_error": "Seven anion vacancies' levels were 0.5 eV from measured ones on average; those tests had no host whose gap r²SCAN closes."}, "notes": ["The remaining notes are on the crystal's structure and ground state.", "r²SCAN+rVV10 puts Cu's and Ag's filled d levels too high, so such a compound's gap is typically 0.6 to 1.1 eV too narrow, and can close."], "caution": "Some of these results are doubtful; see the notes after them.", "values": {"host_band_gap_eV": 0.23, "stable_charges": null, "transition_levels": [{"charges": "+2/+1", "above_valence_band_eV": null, "below_conduction_band_eV": null}, {"charges": "+1/0", "above_valence_band_eV": null, "below_conduction_band_eV": null}]}, "structure": {"cell": {"a": 15.786, "b": 4.29, "c": 7.438, "beta": 116.58}, "sites": [["Ag", "2a", 0, 0, 0], ["Hg", "2a", 0.2285, 0, 0.8406], ["Hg", "2a", 0.7594, 0, 0.4211], ["In", "2a", 0.4927, 0, 0.4447], ["Se", "2a", 0.0417, 0, 0.6841], ["Se", "2a", 0.3079, 0, 0.2674], ["Se", "2a", 0.57, 0, 0.2079], ["Se", "2a", 0.8151, 0, 0.8065]], "relaxed_in": "r²SCAN+rVV10", "starting_structure": "a calculated one, made by putting other elements into a structure from the Materials Project or the Crystallography Open Database and relaxing it with the learned potential PET-OMat"}, "ground_state": {"method": "r²SCAN+rVV10", "program": "our DFT code", "energy_above_hull_meV_per_atom": 29, "magnetic_order": "none"}, "notes_on_the_results": {"notes": ["Charges from +2 to −2 were calculated, in a supercell of 48 atoms whose images lie 10.3 Å apart. There, at one mean-value k-point, away from Γ, VASP relaxed 15 defect structures with PBEsol, and then, with r²SCAN+rVV10, the best at each charge that the defect held. A relaxation stops, often at its first step in the second functional, once it is predicted to gain under 4 meV more in the first or 8 meV in the second, and that gain is counted. One that runs out of steps may have up to 50 meV left. The size correction (after Kumagai and Oba) uses a static permittivity taken as 16 to 21 by axis. In our DFT code's perturbation theory with r²SCAN a polar vibration is too near zero in frequency to fix the permittivity, and that vibration is taken as real and very soft. That functional gives this crystal next to no gap, so the permittivity is a rough one, from a coarse k-mesh that avoids the points of high symmetry. Of three sites it is on the one that is lowest at a charge of +2, by 0.02 and 0.55 eV in PBEsol. Its other charges were started only there, and on another site its levels may differ. Of the four sites that Se has, only three were calculated.", "VASP then ran HSE06 on two of the defect's structures and on the perfect cell, with the atoms held. Those are the states that were stable in r²SCAN or might become so, and the hybrid hasn't tested any other charge. The valence-band top is the perfect cell's highest level, moved by r²SCAN's step from its k-point to the true top, and the gap of 0.2 eV is HSE06's by our DFT code. Spin–orbit coupling is left out, and may narrow that gap by up to a few tenths of an eV.", "As the Fermi level rises through the gap, the defect's charge seems to go from +2 to +1, then 0. (+2/+1) isn't settled: at a charge of +1, not every starting structure settled in the search for a distortion that traps its electron. (+1/0) isn't settled: at a charge of +1, not every starting structure settled in the search for a distortion that traps its electron. It isn't known whether the defect can turn negative.", "Counting from the valence-band top, the study from r²SCAN+rVV10's energies, in the same gap, has no level in the gap.", "At a charge of +2, its 3 nearest Hg (at first 2.61 Å away) move about 0.7 Å outwards, and its nearest Ag (at first 2.61 Å away) moves about 0.45 Å outwards.", "In r²SCAN+rVV10 the crystal's bands meet or nearly do, so its step to the valence-band top is rough."]}, "run_times": {"this_property": ["Our DFT code, r²SCAN single point, 2 runs (8 atoms): 12 s (48 k-points) and 27 s (200 k-points) on 4 vCPUs (AMD EPYC).", "Our DFT code, r²SCAN single point (8 atoms, 432 k-points): 18 s on 16 vCPUs (AMD EPYC).", "Our DFT code, r²SCAN single point with band energies (8 atoms, 192 k-points, bands at 283 k-points): 22 s on 16 vCPUs (AMD EPYC).", "Our DFT code, r²SCAN single point with band energies, 3 runs (8 atoms): from 32 s (192 k-points, bands at 16 k-points) to 34 s (192 k-points, bands at 22 k-points) on 4 vCPUs (AMD EPYC), summing to 99 s.", "Our DFT code, HSE06 single point with band energies, 3 runs (8 atoms, 80 k-points): from 2.2 min (bands at 5 k-points) to 3.9 min (bands at 2 k-points) on 16 vCPUs (AMD EPYC), summing to 9.8 min.", "Our DFT code, HSE06 single point (8 atoms, 80 k-points): 98 s on 16 vCPUs (AMD EPYC).", "Our DFT code, r²SCAN DFPT permittivity and Born charges with their ground state (8 atoms, 45 k-points): 9.8 min on 4 vCPUs (AMD EPYC).", "Our DFT code, r²SCAN DFPT Γ-point phonons with their ground state (8 atoms, 45 k-points): 45 min on 4 vCPUs (Intel Xeon 6975P-C).", "pydefect, finite-size charge corrections, 20 runs: 2 to 5 s each on 4 vCPUs, summing to 57 s.", "Its runs, timed or not, include those on the perfect crystal, and the semilocal search for the defect's structures."]}}